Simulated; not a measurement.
{"formula": "ScHf3Si4", "space_group": "Pm", "property": "surface energy and work function", "of": {"face": "(0 0 1)", "terminations": ["Sc, with Si at 0.94 Å beneath it as cut", "Hf, with Si at 0.93 Å, Si at 1.52 Å, Hf at 2.46 Å and Hf at 3.46 Å beneath it as cut"]}, "method": {"name": "r²SCAN on a slab", "program": "dft", "known_error": "In our r²SCAN tests, work functions were 0.2 eV too low on average and up to 0.7 (37 faces of 16 crystals), and five elements' mean surface energies within 21% of measurement; compounds' are untested."}, "notes": ["The surface stress is rough: in our test on one face of a metal, it went from 0.8 to 1.9 N/m with the mesh and the thickness.", "The slab's two sides differ, so its energy and stress are their means, and any pair of numbers is in the order of the terminations.", "The slab is bare and stoichiometric. A learned potential (PET-OMat) chose its cut and starting positions, from which r²SCAN relaxed it, with its middle held. A reconstruction may have been missed, and no other thickness was tried.", "The values leave out spin–orbit coupling."], "values": {"mean_surface_energy_J_per_m2": 2.21, "work_function_eV": [2.36, 2.81], "mean_tensile_surface_stress_averaged_over_directions_N_per_m": 0.1, "outer_atoms_move_out_from_slab_middle_A": [{"Sc": -0.2}, {"Hf": -0.35}]}, "structure": {"cell": {"a": 5.259, "b": 3.728, "c": 6.987, "beta": 90.35}, "sites": [["Sc", "1a", 0, 0, 0], ["Hf", "1a", 0.254, 0, 0.5013], ["Hf", "1b", 0.4981, 0.5, 0.1495], ["Hf", "1b", 0.7486, 0.5, 0.6443], ["Si", "1a", 0.514, 0, 0.8653], ["Si", "1a", 0.7368, 0, 0.3663], ["Si", "1b", 0.0121, 0.5, 0.2829], ["Si", "1b", 0.2348, 0.5, 0.7825]], "relaxed_in": "r²SCAN", "starting_structure": "a calculated one from the Materials Project", "slab": {"atoms": 16, "thickness_A": 14.0, "surface_cell": {"a": 3.73, "b": 5.26, "gamma": 90.0}}}, "ground_state": {"method": "r²SCAN", "program": "dft", "energy_above_hull_meV_per_atom": 13, "magnetic_order": "none"}, "notes_on_the_results": {"notes": ["The cut breaks 20.4 Sc–Hf (3.38 to 3.40 Å), 15.3 Hf–Si (2.73 to 2.91 Å) and 15.3 Sc–Si (2.72 to 2.92 Å) bonds per nm², for the two new faces together.", "Another cut of this face gives 2.29 J/m², as the mean of its two sides."]}, "run_times": {"this_property": ["The learned potential PET-OMat, first guess at the structure, which DFT may not use (8 atoms): 10 s on 4 vCPUs (Intel Xeon).", "The learned potential PET-OMat, screening and relaxations of candidate slabs, 3 runs (at most 112 atoms): from 43 s (1 face) to 2.5 min (15 faces) on 16 vCPUs, summing to 3.9 min.", "r²SCAN relaxation in a fixed cell (40 atoms, 28 k-points, cell with vacuum, 6 steps): 6 s on one H100 GPU.", "r²SCAN single point (40 atoms, 66 k-points, cell with vacuum): 7 s on one H100 GPU.", "r²SCAN single point (8 atoms, 1,716 k-points): 35 s on 16 vCPUs (AMD EPYC).", "r²SCAN single point (8 atoms, 1,560 k-points): 90 s on 4 vCPUs (Intel Xeon 6975P-C).", "r²SCAN relaxation in a fixed cell, 2 runs (cell with vacuum): 24 s (16 atoms, 70 k-points, 5 steps) and 90 s (32 atoms, 40 k-points, 6 steps) on 16 vCPUs.", "r²SCAN relaxation in a fixed cell (24 atoms, 60 k-points, cell with vacuum, 6 steps): 2.0 min on 4 vCPUs (Intel Xeon 6975P-C).", "r²SCAN single point, 5 runs: from 15 s (16 atoms, 165 k-points, cell with vacuum) to 2.0 min (32 atoms, 90 k-points, cell with vacuum) on 16 vCPUs, summing to 4.3 min.", "Together these used 3.1 vCPU-hours and 13 s of an H100.", "These runs were for 4 cuts of its faces together."]}}